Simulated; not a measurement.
{"formula": "Hf4CuAu", "space_group": "P4/mmm", "property": "plasma frequency and Fermi velocity", "method": {"name": "r²SCAN", "program": "The DFT code and BoltzTraP2 26.3.1", "known_error": "In our tests on 28 metals, its plasma frequencies missed the measured ones by 13% in the median and were mostly too high, most of all in the magnets Fe and FeSn, at 1.7 and 2.6 times the measured."}, "notes": ["BoltzTraP2 interpolated the bands from 429 irreducible k-points. The sums over the Fermi surface are at 300 K, without spin–orbit coupling. The plasma frequency is Drude's, unscreened. All electrons are taken to have one mean free path λ, which isn't calculated. Correlations that make electrons heavier are left out."], "structure": {"cell": {"a": 3.194, "c": 11.427}, "sites": [["Hf", "2g", 0, 0, 0.3322], ["Hf", "2h", 0.5, 0.5, 0.1505], ["Cu", "1a", 0, 0, 0], ["Au", "1d", 0.5, 0.5, 0.5]], "relaxed_in": "r²SCAN", "starting_structure": "a calculated one from the Alexandria database"}, "values": {"plasma_frequency_eV": 3.31, "rms_fermi_velocity_1e5_m_per_s": 3.95, "resistivity_times_mean_free_path_1e-16_ohm_m2": 20.7, "lowest_plasma_frequency_eV": 2.49, "highest_plasma_frequency_eV": 3.65, "resistivity_times_mean_free_path_along_best_axis_1e-16_ohm_m2": 16.7, "resistivity_times_mean_free_path_along_worst_axis_1e-16_ohm_m2": 39.4}, "ground_state": {"method": "r²SCAN", "program": "dft", "energy_above_hull_meV_per_atom": 2, "magnetic_order": "none"}, "notes_on_the_results": {"notes": ["The plasma frequency is 3.65 eV in the ab plane and 2.49 along c, with a root mean square of 3.31. On their own k-mesh, these sums have 0.52 states per eV and atom at the Fermi level.", "The resistivity times λ is 16.7 × 10⁻¹⁶ Ω m² in the ab plane and 39.4 along c, with a harmonic mean of 20.7."]}, "run_times": {"this_property": ["r²SCAN single point with band energies, 2 runs (6 atoms, 392 k-points): 18 s (bands at 72 k-points) and 27 s (bands at 180 k-points) on 4 vCPUs (AMD EPYC).", "r²SCAN single point with band energies, 3 runs (6 atoms, 392 k-points): from 12 s (bands at 320 k-points) to 13 s (bands at 429 k-points) on 16 vCPUs (AMD EPYC), summing to 38 s.", "BoltzTraP2, band interpolation and Boltzmann transport, 3 runs (6 atoms, 6 bands): from 6 s (72 irreducible k-points) to 7 s (180 irreducible k-points) on 4 vCPUs (AMD EPYC), summing to 19 s.", "Together these used 14 vCPU-minutes."]}}